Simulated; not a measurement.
{"film": "amorphous Ga–Zn oxide (Ga:Zn = 1:1)", "defect": "one added H", "method": "Plane-wave PAW DFT in VASP 6.6.1, with the potentials In_d, Ga_d_GW, Zn, O and H, at 450 eV, in a periodic amorphous cell of about 72 metal atoms, made self-consistent at the one k-point (¼, ¼, ¼). Each run begins with a rough one in PBEsol, which in a charged cell gives a BRMIX warning, as it starts from neutral atoms. Every run is a single point at a structure that r²SCAN relaxed in our DFT code, in a cell that a learned potential had quenched. A defect's structure is a minimum from a search about one site. It needn't be the lowest there, nor its charge the stable one. The cell has one defect for about 100 O, and a uniform background cancels any charge. Its O are matched to the perfect film's by the least movement, which also names any vacant site, and a distance from the defect is from the nearest of that site and its H. r²SCAN and LAK are meta-GGAs, and HSE06 is a screened hybrid. A shift is a core electron's binding energy, as XPS sees it, less its element's mean in the perfect cell. An initial-state shift has no hole, and is that of the depth of r²SCAN's 1s level, for the metals too. A shift with the hole comes from the cost in total energy of taking an electron from one atom's O 1s, In 3d, Ga 2p or Zn 2p shell and out of the cell, while the valence electrons relax, without spin, and the atoms and the other core electrons are held. That cost less the 1s level's depth is set against its mean over eight O, or two atoms of that metal, drawn at random from the perfect cell, and the difference is added to the initial-state shift. A defect's cell is aligned with the perfect one on the levels of the half of the atoms that lie furthest from the defect. The atoms described are any hydroxyl's O, the nearest metal to any H on metal and, where electrons are trapped, the nearby metal or pair of metals whose spheres gain most s electrons in r²SCAN. Beside an H, those must also match the metals that hold the electrons in our DFT code. If that leaves no O or no metal, the most changed one is added, which is that within 4 Å whose 1s level the defect moves most, up or down. In, Ga and Zn count as bonded to O within 2.65, 2.35 and 2.5 Å, and to H within 2.45, 2.2 and 2.25, and H to O within 1.3.", "film's_making": "The film is modelled by 8 cubic, periodic and stoichiometric cells of 162 atoms, with no surface and no hydrogen of their own. A learned potential cooled each from a melt, at 10 K/ps from 1,900 to 700 K, at no pressure. r²SCAN relaxed the cells to zero pressure, though a cube keeps a shear stress of about 1 GPa, and aged them: it put a vacancy (neutral, and +2) or a proton at each O, or a hydride beside each metal atom, relaxed, undid that and relaxed again, and kept any form that was over 0.04 eV lower with no O–O or metal–metal bond. A wider search can still find lower ones. A sputtered or ALD film isn't made so, and its structure may differ.", "known_errors": "An initial-state shift can have the wrong sign beside a defect: in our first 450 or so defects, r²SCAN's hole added 0.4 to 1.0 eV at a hydroxyl, and took 0.3 to 1.0 eV from a metal with trapped electrons, 0.2 ± 0.1 from a hydride's metal and 0.1 ± 0.2 from an O beside a vacancy. Beside a charged defect that was alone, with no free carriers, the shifts would be roughly 0.2 eV higher for each positive charge and lower for each negative one, which can be 100% of them, and that isn't added. The few drawn atoms leave the zero of the shifts with a hole unsure by about 0.04 eV, or 8% of a shift of 0.5 eV. In five defects' cells, a cutoff of 600 eV or four k-points moved r²SCAN's shifts by at most 0.01 eV, or 2% of their mean size. Between gases, such shifts were within about 5% of those of PySCF with all electrons, though each metal had only two or three gases. No larger cell was tried, and no second code has repeated a film.", "lab_check": "Against hydroxyls' measured O 1s shifts in eight crystalline hydroxides and oxyhydroxides, r²SCAN's were 14% (0.16 eV) off on average, mostly too small, which passes our bar of 25%. LAK's and HSE06's were 12% off. In amorphous InGaZnO₄, ZnGa₂O₄ and ZnAl₂O₄, seven separations of O 1s from a metal's line, less the same in that metal's own oxide, were 92% (0.23 eV) off in r²SCAN, which misses that bar, though the sources themselves scatter by 0.1 to 0.3 eV. The shifts of metal–metal bonds in GaSe and InSe had the right sign and were 33% too small, but are too few for a test. No shift at a vacancy or a hydride was checked.", "series": "XPS shifts: added H atoms in amorphous Ga–Zn oxide (Ga:Zn = 1:1)", "cell": {"name": "cell 1, site 151", "atoms_with_no_defect": "Ga36 Zn36 O90", "side_Å": 12.61, "film's_density_g/cm³": 5.17}, "charge": "−1", "hydrogen_is": "a hydroxyl", "atoms_within_4_Å_of_the_defect_or_described_below,_by_their_numbers_in_this_cell,_xyz_in_Å": "H 162: 0.00 0.00 0.00; O 119: 0.13 -0.94 0.28; O 107: -0.38 1.71 -0.21; Ga 20: 0.92 -1.83 -1.24; Ga 27: -2.01 1.37 0.65; Zn 39: -1.70 -1.86 0.26; O 123: -2.54 -0.06 -0.33; Ga 15: 2.28 -0.67 1.24; O 151: 1.97 1.21 1.47; O 113: 2.53 -0.97 -0.60; Ga 29: 1.02 2.60 0.59; O 98: -1.08 -2.48 -1.65; O 103: 0.82 -1.16 -2.96; Zn 58: -0.85 2.64 -1.94; O 134: -2.09 1.15 2.50; O 131: -1.15 0.68 -3.22; Zn 64: -1.48 -1.24 -3.16; Ga 8: 0.79 0.68 -3.56; O 99: -2.51 -2.13 2.07; O 102: -0.48 -3.75 1.08; O 143: 0.77 2.50 -3.00; O 149: 1.50 -3.58 -0.95; Ga 31: 2.40 -2.53 2.77", "about_this_form": ["Its H is bonded as at charge +1, and metals nearby trap the two further electrons. Except in Ga-rich films with no In, such forms nearly always lie over their site's form at +1 in HSE06, even with the Fermi level at the conduction edge.", "The film doesn't go back once this defect is undone, so its changes include a lasting rearrangement."], "atoms": [{"line": "O 1s of atom 119", "is": "a hydroxyl's O", "neighbours_(and_how_many_O_each_metal_has)": "Ga at 1.93 Å (5 O), Zn at 2.05 Å (5 O); H at 0.988 Å", "from_the_defect_Å": 0.99, "in_the_perfect_film": "Ga at 1.83 Å (4 O), Ga at 1.92 Å (5 O), Zn at 1.93 Å (5 O)", "moved_from_there_Å": 0.29, "initial-state_shift_in_r²SCAN_eV": 0.48, "of_which_the_change_from_the_perfect_film_eV": 0.88, "shift_with_the_hole_eV": {"r²SCAN": 0.99, "LAK": 1.09, "HSE06": 1.0}}, {"line": "Ga 2p of atom 31", "is": "a metal with a share of the trapped electrons", "neighbours": "O at 1.88, 1.90 and 1.94 Å; nearest metal Ga at 2.41 Å", "from_the_defect_Å": 4.46, "in_the_perfect_film": "O at 1.83, 1.85, 1.86 and 1.87 Å; nearest metal Zn at 3.01 Å", "moved_from_there_Å": 0.36, "s_electrons_gained_in_r²SCAN": 0.1, "initial-state_shift_in_r²SCAN_eV": 0.25, "of_which_the_change_from_the_perfect_film_eV": -0.06, "shift_with_the_hole_eV": {"r²SCAN": -0.12, "LAK": -0.13, "HSE06": -0.15}}, {"line": "Ga 2p of atom 15", "is": "a metal with a share of the trapped electrons", "neighbours": "O at 1.88, 1.92 and 2.00 Å; nearest metal Ga at 2.41 Å", "from_the_defect_Å": 2.68, "in_the_perfect_film": "O at 1.83, 1.83, 1.84 and 1.85 Å; nearest metal Ga at 2.79 Å", "moved_from_there_Å": 0.6, "s_electrons_gained_in_r²SCAN": 0.08, "initial-state_shift_in_r²SCAN_eV": 0.11, "of_which_the_change_from_the_perfect_film_eV": 0.32, "shift_with_the_hole_eV": {"r²SCAN": -0.28, "LAK": -0.28, "HSE06": -0.32}}], "other_atoms_within_4_Å": {"columns": "the atom (and its neighbours), its distance from the defect in Å, its initial-state shift in r²SCAN, and the change in that from the perfect film, in eV", "rows": ["O 107 (Ga2Zn) 1.76 0.21 0.21", "Ga 20 (5 O) 2.40 -0.01 0.23", "Ga 27 (4 O) 2.52 -0.08 0.02", "Zn 39 (5 O) 2.54 0.01 0.06", "O 123 (Ga2Zn) 2.57 -0.24 -0.18", "O 151 (Ga2Zn2) 2.74 0.18 -0.10", "O 113 (Ga3) 2.78 -0.27 0.18", "Ga 29 (4 O) 2.85 -0.01 -0.08", "O 98 (Ga2Zn2) 3.17 0.07 -0.03", "O 103 (Ga2Zn2) 3.28 -0.28 0.00", "Zn 58 (5 O) 3.38 -0.55 0.07", "O 134 (Ga2Zn) 3.46 -0.21 -0.07", "O 131 (Ga2Zn2) 3.48 -0.48 -0.01", "Zn 64 (5 O) 3.71 -0.29 0.05", "Ga 8 (5 O) 3.71 -0.53 0.00", "O 99 (Zn4) 3.89 -0.08 -0.19", "O 102 (GaZn3) 3.93 -0.21 0.03", "O 143 (GaZn3) 3.98 -0.60 -0.10", "O 149 (Ga2Zn) 3.99 -0.10 0.08"]}, "initial-state_shifts_in_r²SCAN_of_the_cell's_89_O_other_than_a_hydroxyl's": {"mean_change_from_the_perfect_film_of_the_12_within_4_Å_eV": -0.02, "greatest_eV": {"here": 0.6, "at_the_same_sites_in_the_perfect_film": 0.8}, "number_over_+0.8_eV": {"here": 0, "at_the_same_sites_in_the_perfect_film": 1}}, "rough_addition_to_the_shifts_beside_the_defect_if_it_were_alone,_with_no_background_or_free_carriers,_as_a_point_charge_in_the_film's_calculated_static_permittivity_eV": -0.25, "mean_seconds_for_one_hole_on_16_vCPUs,_with_the_last_two_starting_from_r²SCAN's_orbitals": {"the start in PBEsol": 231, "r²SCAN": 263, "LAK": 273, "HSE06": 2423}, "run_times": ["r²SCAN ground state, with core levels and field gradients, in VASP, 2 runs (162 to 163 atoms): 520 to 800 s each on 16 vCPUs (AMD EPYC).", "single points with a core hole in r²SCAN, then LAK, then HSE06, in VASP, 3 runs (163 atoms): 2,774 to 3,481 s each on 16 vCPUs (AMD EPYC, Intel Xeon).", "LAK ground state, with core levels and field gradients, in VASP (163 atoms): 1,249 s on 16 vCPUs (Intel Xeon).", "HSE06 ground state, with core levels and field gradients, in VASP (163 atoms): 2,923 s on 16 vCPUs (AMD EPYC)."]}